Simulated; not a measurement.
{"formula": "Cs(NH3)NH2", "space_group": "Pnma", "property": "relaxed structure and formation energy", "method": {"name": "r²SCAN", "program": "dft", "known_error": "On compounds other than oxides and halides in our tests, it missed measured formation enthalpies by 0.06 eV per atom and volumes by 1.6% on average. Its competing phases and elements may have used any of our builds. Put on one zero, their energies agreed within 0.13 meV per atom in nine of ten, but about one magnetic run in fifty ended in another state."}, "notes": ["The hull is built from a list of measured and predicted phases of these elements, in the same method. Most of those were relaxed by a learned potential and then loosely by DFT, which in a few left the potential's cell as it was.", "The formation energy leaves out zero-point energy, which matters with so much hydrogen, and in our tests those of compounds rich in N–H bonds lay 0.06 to 0.19 eV per atom below their measured enthalpies.", "A label such as N1 counts that element's sites, in the structure's order.", "The formation energy is relative to bcc Cs, N₂ molecules and H₂ molecules.", "The relaxed crystal is itself among the listed phases, one from the Materials Project.", "The gap in r²SCAN is typically 20 to 30% too narrow, by our tests."], "caution": "Some of these results are doubtful; see the notes after them.", "values": {"formation_energy_eV_per_atom": -0.375, "energy_above_hull_meV_per_atom": 15, "cohesive_energy_eV_per_atom": 3.12, "band_gap_eV": 2.81, "gap_is_direct": true, "least_direct_gap_eV": 2.81, "density_g_per_cm3": 2.84, "volume_Å3_per_atom": 12.12, "magnetic_order": "none", "dimensions_of_bonding": 3, "is_polar": false, "nearest_neighbours_Å": {"N–H": 1.02, "Cs–N": 3.02}, "neighbours": {"Cs": "8 N at 3.02 to 3.56 Å [1 more N at 4.16 Å]", "N1": "2 H at 1.02 and 1.03 Å (102° apart) and 4 Cs (1 at 3.02, 1 at 3.15 and 2 at 3.56 Å, the nearest two 115° apart)", "N2": "3 H (1 at 1.02 and 2 at 1.03 Å) and 4 Cs (2 at 3.33, 1 at 3.49 and 1 at 3.52 Å)", "H1": "1 N at 1.02 Å, facing 1 N at 3.10 Å (N–H···N 140°, beyond van der Waals contact)", "H2": "1 N at 1.02 Å, facing 1 N at 2.57 Å (N–H···N 160°)", "H3": "1 N at 1.03 Å", "H4": "1 N at 1.03 Å, facing 1 N at 2.17 Å (N–H···N 161°)"}, "lowest_mixture_of_other_formulas": [{"formula": "Cs3(NH3)2(NH2)3", "space_group": "I2_13", "share_of_atoms": 0.833, "formation_energy_eV_per_atom": -0.395, "structure_is_by_analogy": true}, {"formula": "NH3", "space_group": "P2_13", "share_of_atoms": 0.167, "formation_energy_eV_per_atom": -0.34, "structure_is_from": "the Materials Project"}], "energy_above_that_mixture_meV_per_atom": 11}, "structure": {"cell": {"a": 7.015, "b": 5.636, "c": 9.813}, "sites": [["Cs", "4c", 0.2047, 0.25, 0.0541], ["N", "4c", 0.1217, 0.25, 0.3695], ["N", "4c", 0.387, 0.25, 0.7231], ["H", "4c", 0.1164, 0.25, 0.4738], ["H", "4c", 0.2426, 0.25, 0.7121], ["H", "4c", 0.2658, 0.25, 0.3522], ["H", "8d", 0.0882, 0.6009, 0.282]], "relaxed_in": "r²SCAN", "before_relaxation": {"source": "a calculated one from the Materials Project", "space_group": "Pnma", "cell": {"a": 7.049, "b": 5.732, "c": 10.283}, "sites": [["Cs", "4c", 0.2047, 0.25, 0.0838], ["N", "4c", 0.1207, 0.25, 0.3788], ["N", "4c", 0.3785, 0.25, 0.7563], ["H", "4c", 0.1123, 0.25, 0.4789], ["H", "4c", 0.2331, 0.25, 0.747], ["H", "4c", 0.2658, 0.25, 0.3643], ["H", "8d", 0.0947, 0.6004, 0.3116]]}}, "notes_on_the_results": {"notes": ["DFT reaches this structure both by itself and after a learned potential has taken the relaxation's first steps. No distortion of lower symmetry was looked for, except any that an order of spins or orbitals brings, so the crystal may be unstable against one.", "In a separate calculation of its elastic constants at 0 K, a strain lowered the structure's energy, so it came out mechanically unstable. These values are for it undistorted.", "The crystal lies 15 meV per atom above another structure of this formula, one from the Materials Project in space group Pnma too but with its atoms arranged differently. That structure has a formation energy of −0.390 eV per atom and 11.9 Å³ per atom, and is listed with 32 atoms in its primitive cell. On its own mesh of k-points, that structure's gap is 3.1 eV in r²SCAN.", "No moments survive from a start with parallel spins.", "The band gap is direct, at Γ."]}, "run_times": {"relaxation_and_ground_state": ["The learned potential PET-MAD, first guess at the structure, which DFT may not use (32 atoms): 34 s on 4 vCPUs (AMD EPYC).", "r²SCAN single point, 2 runs (32 atoms, 24 k-points, spin-polarised): 21 s each on 4 vCPUs (AMD EPYC).", "r²SCAN single point (32 atoms, 108 k-points): 7 s on 16 vCPUs (AMD EPYC).", "r²SCAN relaxation, 2 runs (32 atoms): 11 s (24 k-points, 7 steps) and 11 s (18 k-points, 8 steps) on 16 vCPUs (AMD EPYC).", "r²SCAN single point with band energies (32 atoms, 24 k-points, bands at 54 k-points): 9 s on 16 vCPUs (AMD EPYC).", "r²SCAN single point with band energies (32 atoms, 24 k-points, bands at 4 k-points): 13 s on 4 vCPUs (AMD EPYC).", "Together these used 16 vCPU-minutes."]}}